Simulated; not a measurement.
{"formula": "CaPtSi2", "space_group": "Cmcm", "property": "relaxed structure and formation energy", "method": {"name": "r²SCAN", "program": "dft", "known_error": "On alloys and other crystals with few anions or none in our tests, it missed measured formation enthalpies by 0.05 eV per atom and volumes by 1.5% on average. Its competing phases and elements may have used one too. Put on one zero, their energies agreed within 0.13 meV per atom in nine of ten, but about one magnetic run in fifty ended in another state."}, "notes": ["A learned potential took the relaxation's first steps, and DFT finished it. No distortion of lower symmetry was looked for, except any that an order of spins or orbitals brings, so the crystal may be unstable against one.", "The values with spin–orbit coupling rest on a further run, with no atom moved. All the others leave it out.", "The hull is built from a list of measured and predicted phases of these elements, in the same method. Most of those were relaxed by a learned potential and then loosely by DFT, which in a few left the potential's cell as it was.", "In our tests the cohesive energies of 22 transition metals missed by 0.4 eV per atom on average, and a compound carries its elements' errors in proportion.", "The states at the Fermi level are averaged over about 0.1 eV.", "A label such as Si1 counts that element's sites, in the structure's order.", "The formation energy is relative to fcc Ca, fcc Pt and diamond Si."], "values": {"formation_energy_eV_per_atom": -0.858, "energy_above_hull_meV_per_atom": 10, "cohesive_energy_eV_per_atom": 5.13, "band_gap_eV": 0.0, "states_at_fermi_level_per_eV_per_atom": 0.37, "unenhanced_sommerfeld_coefficient_mJ_per_K2_per_mol_of_atoms": 0.86, "density_g_per_cm3": 6.5, "volume_Å3_per_atom": 18.62, "magnetic_order": "none", "formation_energy_with_spin_orbit_eV_per_atom": -0.855, "band_gap_with_spin_orbit_eV": 0.0, "states_at_fermi_level_with_spin_orbit_per_eV_per_atom": 0.37, "dimensions_of_bonding": 3, "is_polar": false, "nearest_neighbours_Å": {"Pt–Si": 2.4, "Ca–Si": 3.15}, "neighbours": {"Ca": "10 Si at 3.15 to 3.35 Å and 4 Pt at 3.18 Å", "Pt": "5 Si (1 at 2.40, 2 at 2.41 and 2 at 2.47 Å) and 4 Ca at 3.18 Å", "Si1": "1 Pt at 2.40 Å, 2 Si at 2.41 Å and 6 Ca (4 at 3.15 and 2 at 3.27 Å)", "Si2": "4 Pt (2 at 2.41 and 2 at 2.47 Å), 4 Si at 2.93 Å and 4 Ca (2 at 3.19 and 2 at 3.35 Å)"}, "shortest_distances_of_other_pairs_Å": {"Pt–Pt": 3.9}, "lowest_mixture_of_other_formulas": [{"formula": "Ca2Pt3Si5", "space_group": "Ibam", "share_of_atoms": 0.625, "formation_energy_eV_per_atom": -0.881, "structure_is_from": "the Materials Project"}, {"formula": "Ca2PtSi3", "space_group": "P6/mmm", "share_of_atoms": 0.375, "formation_energy_eV_per_atom": -0.848, "structure_is_by_analogy": true}], "energy_above_that_mixture_meV_per_atom": 10}, "structure": {"cell": {"a": 4.267, "b": 17.409, "c": 4.01}, "sites": [["Ca", "4c", 0, 0.1045, 0.25], ["Pt", "4c", 0, 0.3241, 0.25], ["Si", "4c", 0, 0.4618, 0.25], ["Si", "4c", 0, 0.7527, 0.25]], "relaxed_in": "r²SCAN", "before_relaxation": {"source": "a calculated one from the Open Quantum Materials Database", "space_group": "Cmcm", "cell": {"a": 4.29, "b": 17.478, "c": 4.035}, "sites": [["Ca", "4c", 0, 0.1037, 0.25], ["Pt", "4c", 0, 0.3242, 0.25], ["Si", "4c", 0, 0.4623, 0.25], ["Si", "4c", 0, 0.753, 0.25]]}}, "notes_on_the_results": {"notes": ["Another structure of this formula, one built by analogy with a form of CaPtGe₂, in space group Immm, lies 26 meV per atom above the crystal.", "The relaxed crystal is itself among the listed phases, one from OQMD.", "No lower state came from starting with parallel or opposed spins."]}, "run_times": {"relaxation_and_ground_state": ["The learned potential PET-MAD, first guess at the structure, which DFT may not use (8 atoms): 19 s on 4 vCPUs (AMD EPYC).", "r²SCAN single point, 10 runs: from 9 s (8 atoms, 64 k-points, spin-polarised) to 31 s (16 atoms, 96 k-points, spin-polarised, light settings) on 4 vCPUs (AMD EPYC), summing to 3.0 min.", "r²SCAN single point, 3 runs (16 atoms, spin-polarised, light settings): from 9 s (120 k-points) to 19 s (144 k-points) on 16 vCPUs (AMD EPYC), summing to 38 s.", "r²SCAN relaxation (8 atoms, 270 k-points, 6 steps): 13 s on 16 vCPUs (AMD EPYC).", "r²SCAN single point with band energies (8 atoms, 270 k-points, bands at 254 k-points): 9 s on 16 vCPUs (AMD EPYC).", "r²SCAN single point with density of states (8 atoms, 189 k-points, 1,512-point k-mesh for the density of states): 7 s on 16 vCPUs (AMD EPYC).", "r²SCAN+SOC single point with density of states (8 atoms, 189 k-points, 1,512-point k-mesh for the density of states): 24 s on 16 vCPUs (AMD EPYC).", "Together these used 37 vCPU-minutes."]}}